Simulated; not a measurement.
{"material": "amorphous SiO₂/largely crystalline HfO₂ with an oxide layer of 75% Ca and 25% Nb", "family": "dipole layers between amorphous silica and largely crystalline hafnia", "design": {"dopant": "Nb", "codopant": "Ca", "share": 75}, "added_cations_1e14_per_cm2": {"Ca": 5.44, "Nb": 1.81}, "method": "Learned potentials made this structure. NEP89 quenched the two films, and PET-MAD relaxed them, and then, with every mass set to 25 u, melted the middle of the stack at 5000 K, held it at 3200 K for 4.5 ps, cooled it to 1400 K in 9 ps and then to 100 K, and relaxed it. r²SCAN at 500 eV (PAW, Γ point, dipole correction) then relaxed it for up to 12 steps, towards 0.12 eV/Å. Atoms tagged 0 stayed where the potentials put them, and those tagged 2 moved as one body. The undoped stacks' and crystalline oxides' values were calculated beforehand in the DFT code, with the same PAW files. A threshold shift is the vacuum step of a blank, which is the same stack with a layer of HfO₂, less this stack's.", "check_against_measurements": "This method missed its check: for six elements, differences between mean shifts were 0.32 V off, where 0.25 was allowed and predicting no change gives 0.44. That supports a large change's direction, and not its size. The other quantities are unchecked. No measured shift was compared for Ca. No measured shift was compared for Nb.", "limits": "There is no silicon channel, gate metal or fixed charge, and the layer was put at the interface by hand. The potentials have no explicit long-range electrostatics. PET-MAD's energies favour large dipoles more than r²SCAN's do, so it probably exaggerates differences between layers. The slab's free faces can set its gap. The melt's height is fixed by an assumed volume for each oxide, which the added thickness mostly repeats.", "note": "This is one small glass. Its step scatters from glass to glass by 0.6 to 1.2 V, depending on the layer, so only the mean of many is a prediction. A state's shares are as the DFT code divides it among the atoms, and another division would give other shares.", "zero_of_the_shifts": "The blank only adds HfO₂ to HfO₂, which should shift nothing, yet its vacuum step lies 0.26 ± 0.05 V from that of the stack with no layer, for an unknown cause. So the zero of these shifts is unsure by about that much, and those from the blank were mostly more negative than the measured ones.", "threshold_shift_of_all_cells_V": {"mean": -0.777, "standard_error": 0.077, "cells": 128, "mean_from_the_stack_with_no_layer": -0.513}, "r2SCAN": {"vacuum_step_hafnia_less_silica_eV": -2.107, "slab_gap_eV": 3.552, "highest_filled_state_shares": {"Si": 0.0, "O": 0.94, "Hf": 0.04, "Ca": 0.02, "Nb": 0.0}, "lowest_empty_state_shares": {"Si": 0.0, "O": 0.32, "Hf": 0.07, "Ca": 0.01, "Nb": 0.59}, "threshold_shift_V": 0.563, "largest_force_left_eV_per_angstrom": 0.062, "dopants": {"Ca": {"effective_coordination_number": 5.06, "oxygen_bond_angstrom": 2.387, "share_of_its_oxygens_on_Si": 0.52, "share_of_its_oxygens_on_Hf": 0.44}, "Nb": {"effective_coordination_number": 4.11, "oxygen_bond_angstrom": 1.897, "share_of_its_oxygens_on_Si": 0.22, "share_of_its_oxygens_on_Hf": 0.44}}, "Si_O_Si_bridges": 43, "oxygens_on_one_Si": 11, "O_O_bonds": 0}, "structure_from_the_learned_potentials": {"cell_angstrom": [10.5, 10.5, 29.0], "elements": "Si O Si Si Si O O O O Si O O Si O O O O O Si O O Si O O Si Si O Si O Si O O O O Si O O Si O Si O O O Si Si O Si Si Si O Si O O O Si O O O O O O O O Si O O O O O Si O O Hf O Hf O O O O O O Hf O O O Hf Hf O Hf O O Hf Hf Hf O O Hf O Hf O O Hf Hf Hf O Hf O O O Hf O O Hf Hf Hf O O O O O O Hf O O Hf O O O O O O O O O O Hf O O Hf Hf O O O O Ca O O Ca O Ca O O Ca Nb O O O Ca O Ca Nb O O", "tags": "0000100111000100000111001101100111011011100001101100001110011011110010002212121222122121222221112111211221222211221221211221112222211111121111111111111111111111111", "positions_angstrom": [[8.664, 9.329, 6.312], [10.185, 8.838, 6.251], [7.684, 6.596, 6.165], [7.259, 2.282, 8.591], [8.989, 8.43, 11.285], [2.057, 10.131, 6.233], [5.978, 1.662, 7.797], [0.371, 4.966, 9.973], [5.069, 6.972, 12.072], [2.855, 2.433, 9.127], [9.453, 3.037, 5.318], [3.985, 9.291, 7.708], [4.941, 5.082, 6.338], [10.366, 0.215, 9.73], [10.035, 4.465, 7.567], [1.264, 8.725, 8.296], [8.048, 9.364, 7.832], [1.68, 3.224, 8.364], [7.469, 8.053, 8.631], [8.412, 3.396, 18.034], [3.774, 7.282, 9.736], [3.512, 9.836, 11.441], [6.226, 5.941, 5.822], [8.746, 0.332, 5.701], [5.263, 4.386, 9.325], [4.737, 6.312, 10.638], [8.416, 2.32, 7.475], [9.096, 0.766, 10.631], [4.337, 3.023, 9.14], [5.539, 1.998, 6.251], [4.389, 0.881, 5.981], [10.356, 4.152, 12.816], [2.099, 9.666, 10.666], [7.854, 1.257, 9.728], [3.386, 0.126, 7.022], [2.241, 2.397, 10.663], [8.74, 10.01, 11.63], [2.026, 5.938, 6.185], [10.438, 8.24, 10.562], [3.77, 7.335, 13.08], [6.794, 3.636, 9.295], [6.88, 1.986, 5.328], [7.811, 8.13, 5.564], [4.512, 8.522, 9.009], [0.859, 4.606, 8.481], [1.04, 1.598, 12.919], [2.525, 2.005, 12.236], [1.22, 8.806, 6.675], [10.201, 2.542, 12.93], [6.142, 5.726, 10.105], [9.922, 4.499, 5.938], [8.8, 5.603, 5.543], [1.813, 5.718, 7.786], [5.887, 7.891, 8.49], [9.699, 7.128, 16.558], [9.355, 2.043, 11.622], [4.601, 6.964, 14.436], [4.932, 5.23, 7.941], [3.539, 5.602, 5.72], [3.581, 0.797, 12.121], [2.98, 3.257, 13.094], [0.9, 5.006, 5.422], [4.647, 9.581, 10.288], [0.813, 9.349, 9.748], [7.894, 8.021, 10.151], [9.838, 5.897, 15.465], [4.967, 3.49, 6.027], [1.839, 7.519, 5.932], [3.989, 4.891, 10.56], [8.409, 1.913, 5.904], [7.998, 6.759, 7.779], [3.024, 1.074, 8.266], [6.217, 5.233, 22.156], [7.328, 3.484, 21.866], [4.55, 0.003, 19.629], [10.05, 10.481, 21.668], [8.465, 0.354, 17.741], [7.659, 1.734, 23.68], [7.791, 4.984, 13.313], [4.85, 1.731, 23.632], [10.049, 3.476, 21.664], [3.552, 10.481, 23.255], [2.969, 8.719, 16.325], [2.08, 10.48, 21.863], [7.33, 10.486, 21.866], [1.961, 8.801, 18.369], [0.965, 1.73, 22.145], [3.001, 7.011, 18.236], [0.967, 8.731, 22.148], [2.408, 8.732, 23.678], [2.408, 1.733, 23.671], [8.804, 3.481, 23.253], [0.967, 5.23, 22.146], [9.792, 3.51, 19.569], [0.62, 1.735, 19.948], [4.36, 1.07, 15.29], [6.218, 8.735, 22.154], [5.98, 5.299, 19.958], [9.746, 6.986, 19.57], [3.435, 5.13, 19.726], [4.801, 10.484, 21.672], [4.607, 6.982, 19.607], [2.061, 5.084, 18.214], [8.804, 10.483, 23.255], [7.661, 5.232, 23.682], [1.833, 1.771, 18.22], [10.102, 1.732, 23.624], [4.851, 5.232, 23.631], [2.079, 6.981, 21.864], [6.214, 1.734, 22.155], [5.898, 3.417, 18.066], [3.396, 1.705, 19.813], [3.553, 6.98, 23.256], [3.55, 3.481, 23.255], [9.691, 10.48, 19.533], [10.047, 6.98, 21.664], [4.851, 8.73, 23.628], [5.614, 8.82, 16.022], [2.408, 5.231, 23.677], [1.493, 1.662, 16.281], [5.945, 1.68, 20.047], [8.807, 6.981, 23.256], [7.661, 8.737, 23.682], [3.166, 0.039, 17.986], [4.506, 3.403, 19.549], [0.684, 5.344, 19.94], [4.8, 6.981, 21.671], [10.102, 5.229, 23.621], [4.8, 3.481, 21.672], [2.08, 3.483, 21.86], [10.103, 8.726, 23.624], [9.438, 8.588, 16.001], [3.374, 8.816, 19.81], [5.87, 8.683, 19.892], [3.162, 3.344, 17.914], [4.045, 6.968, 16.345], [8.608, 5.271, 19.692], [7.329, 6.984, 21.871], [7.222, 1.789, 18.441], [7.165, 5.081, 18.183], [0.603, 10.369, 18.068], [8.702, 8.714, 19.522], [5.558, 6.578, 17.722], [0.706, 8.607, 19.992], [6.846, 7.046, 13.583], [8.451, 6.724, 17.603], [8.712, 7.372, 12.43], [1.897, 4.841, 11.693], [2.86, 5.376, 16.292], [3.011, 3.078, 15.356], [7.507, 4.637, 15.966], [2.451, 6.562, 12.832], [7.225, 8.823, 17.755], [4.404, 10.19, 16.39], [9.365, 2.484, 14.392], [5.684, 0.281, 17.865], [0.435, 7.082, 17.719], [8.895, 5.202, 11.121], [0.642, 3.573, 18.083], [10.135, 0.363, 16.007], [8.797, 4.437, 14.708], [3.656, 8.929, 12.784], [8.604, 1.721, 19.919]]}, "structure_after_r2SCAN": {"cell_angstrom": [10.5, 10.5, 29.0], "elements": "Si O Si Si Si O O O O Si O O Si O O O O O Si O O Si O O Si Si O Si O Si O O O O Si O O Si O Si O O O Si Si O Si Si Si O Si O O O Si O O O O O O O O Si O O O O O Si O O Hf O Hf O O O O O O Hf O O O Hf Hf O Hf O O Hf Hf Hf O O Hf O Hf O O Hf Hf Hf O Hf O O O Hf O O Hf Hf Hf O O O O O O Hf O O Hf O O O O O O O O O O Hf O O Hf Hf O O O O Ca O O Ca O Ca O O Ca Nb O O O Ca O Ca Nb O O", "tags": "0000100111000100000111001101100111011011100001101100001110011011110010002212121222122121222221112111211221222211221221211221112222211111121111111111111111111111111", "positions_angstrom": [[8.664, 9.329, 6.312], [10.185, 8.838, 6.251], [7.684, 6.596, 6.165], [7.259, 2.282, 8.591], [9.024, 8.443, 11.264], [2.057, 10.131, 6.233], [5.978, 1.662, 7.797], [0.368, 4.969, 9.966], [5.192, 7.064, 11.989], [2.871, 2.441, 9.101], [9.453, 3.037, 5.318], [3.985, 9.291, 7.708], [4.941, 5.082, 6.338], [10.391, 0.21, 9.671], [10.035, 4.465, 7.567], [1.264, 8.725, 8.296], [8.048, 9.364, 7.832], [1.68, 3.224, 8.364], [7.469, 8.053, 8.631], [8.892, 3.111, 17.849], [3.793, 7.267, 9.727], [3.544, 9.813, 11.44], [6.226, 5.941, 5.822], [8.746, 0.332, 5.701], [5.286, 4.39, 9.321], [4.822, 6.332, 10.606], [8.416, 2.32, 7.475], [9.112, 0.754, 10.554], [4.346, 3.037, 9.124], [5.539, 1.998, 6.251], [4.389, 0.881, 5.981], [10.422, 4.093, 12.74], [2.125, 9.667, 10.668], [7.837, 1.226, 9.698], [3.386, 0.126, 7.022], [2.272, 2.386, 10.636], [8.747, 10.022, 11.567], [2.026, 5.938, 6.185], [10.472, 8.254, 10.557], [3.874, 7.31, 13.001], [6.81, 3.626, 9.317], [6.88, 1.986, 5.328], [7.811, 8.13, 5.564], [4.512, 8.522, 9.009], [0.859, 4.606, 8.481], [1.084, 1.523, 12.833], [2.564, 1.966, 12.188], [1.22, 8.806, 6.675], [10.259, 2.481, 12.818], [6.213, 5.74, 10.052], [9.922, 4.499, 5.938], [8.8, 5.603, 5.543], [1.813, 5.718, 7.786], [5.887, 7.891, 8.49], [10.126, 6.871, 16.404], [9.418, 2.042, 11.499], [4.721, 6.809, 14.302], [4.932, 5.23, 7.941], [3.539, 5.602, 5.72], [3.639, 0.778, 12.104], [3.028, 3.2, 13.066], [0.9, 5.006, 5.422], [4.673, 9.57, 10.287], [0.841, 9.355, 9.74], [7.938, 7.976, 10.141], [10.189, 5.69, 15.278], [4.967, 3.49, 6.027], [1.839, 7.519, 5.932], [4.093, 4.89, 10.584], [8.409, 1.913, 5.904], [7.998, 6.759, 7.779], [3.024, 1.074, 8.266], [6.701, 4.912, 21.98], [7.813, 3.162, 21.69], [5.058, -0.32, 19.445], [10.534, 10.16, 21.492], [8.98, 0.069, 17.579], [8.143, 1.413, 23.504], [7.896, 5.039, 13.235], [5.334, 1.41, 23.456], [10.533, 3.155, 21.488], [4.037, 10.159, 23.079], [3.483, 8.406, 16.215], [2.564, 10.159, 21.687], [7.814, 10.164, 21.69], [2.458, 8.502, 18.192], [1.449, 1.409, 21.969], [3.444, 6.674, 18.102], [1.451, 8.409, 21.972], [2.892, 8.41, 23.502], [2.892, 1.412, 23.495], [9.289, 3.159, 23.077], [1.451, 4.908, 21.97], [10.263, 3.212, 19.394], [1.107, 1.402, 19.779], [4.833, 0.78, 15.139], [6.702, 8.414, 21.978], [6.456, 5.0, 19.793], [10.228, 6.69, 19.392], [3.924, 4.794, 19.578], [5.285, 10.162, 21.496], [5.084, 6.676, 19.443], [2.54, 4.737, 18.095], [9.288, 10.162, 23.079], [8.145, 4.91, 23.506], [2.324, 1.438, 18.058], [10.586, 1.41, 23.448], [5.335, 4.911, 23.454], [2.563, 6.659, 21.688], [6.698, 1.413, 21.979], [6.38, 3.105, 17.911], [3.887, 1.369, 19.663], [4.037, 6.658, 23.08], [4.035, 3.159, 23.079], [10.185, 10.179, 19.362], [10.532, 6.658, 21.488], [5.335, 8.409, 23.452], [6.169, 8.554, 15.68], [2.892, 4.909, 23.5], [1.962, 1.347, 16.125], [6.439, 1.352, 19.864], [9.291, 6.66, 23.08], [8.145, 8.416, 23.505], [3.686, -0.259, 17.802], [4.992, 3.068, 19.384], [1.17, 5.04, 19.762], [5.284, 6.66, 21.495], [10.587, 4.908, 23.445], [5.284, 3.16, 21.496], [2.564, 3.161, 21.683], [10.587, 8.405, 23.448], [9.812, 8.345, 15.905], [3.866, 8.51, 19.631], [6.357, 8.368, 19.731], [3.651, 3.007, 17.76], [4.447, 6.605, 16.232], [9.101, 4.964, 19.536], [7.813, 6.663, 21.695], [7.728, 1.496, 18.265], [7.635, 4.793, 18.023], [1.099, 10.051, 17.894], [9.195, 8.425, 19.359], [6.017, 6.312, 17.558], [1.201, 8.291, 19.821], [6.963, 7.174, 13.635], [8.926, 6.452, 17.496], [8.781, 7.43, 12.444], [1.937, 4.814, 11.65], [3.298, 5.022, 16.161], [3.458, 2.786, 15.225], [7.778, 4.531, 15.882], [2.566, 6.538, 12.712], [7.767, 8.539, 17.536], [4.932, 9.878, 16.192], [9.421, 2.407, 14.253], [6.207, -0.064, 17.664], [0.896, 6.819, 17.516], [8.803, 5.242, 10.97], [1.129, 3.241, 17.932], [10.604, 0.052, 15.846], [8.979, 4.371, 14.511], [3.7, 8.916, 12.795], [9.087, 1.426, 19.753]]}, "run_times": ["melt and quench of 2 cells with the learned potential PET-MAD, 64 runs (163 atoms): 3,437 to 7,328 s each on 4 vCPUs (AMD EPYC).", "r²SCAN relaxation, 128 runs (163 atoms): 124 to 927 s each on 16 vCPUs (AMD EPYC, Intel Xeon).", "HSE06 single point, 4 runs (163 atoms): 582 to 1,084 s each on 16 vCPUs (AMD EPYC, Intel Xeon)."]}